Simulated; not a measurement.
{"formula": "Ge", "space_group": "Fd-3m", "property": "sound speeds, the Debye temperature, and rough estimates of the thermal conductivity", "method": {"name": "Christoffel's equation for sound, starting from the crystal as relaxed in LDA", "program": "dft", "run_in": "LDA", "by_quantity": ["Debye temperature, longitudinal speed of sound, transverse speed of sound: LDA, from the elastic constants"], "in_general": "The elastic constants, from strained cells in the ground state's own method, give the speeds and the Debye temperature. Cahill's model gives the conductivity of a glass, and Slack's formula a rough one for the crystal, with no scattering calculated and the anharmonicity guessed from Poisson's ratio. In our test on 51 measured crystals, with r²SCAN's elastic constants, Slack's was typically off by a factor of 2.6, either way. The ground state's own program gives the stresses. Our own scripts fit the elastic constants to them, and apply the published formulas."}, "values": {"longitudinal_sound_speed_of_a_polycrystal_in_km/s": 5.08, "shear_sound_speed_of_a_polycrystal_in_km/s": 3.07, "Debye_mean_of_the_sound_speeds_in_km/s": 3.38, "highest_sound_speed_in_any_direction_in_km/s": 5.37, "lowest_sound_speed_in_any_direction_in_km/s": 2.62, "acoustic_impedance_of_a_polycrystal_in_MRayl": 27.6, "Debye_temperature_from_the_elastic_constants_in_K": 358, "least_lattice_thermal_conductivity_at_300_K_by_Cahill's_model_in_W/(m_K)": 0.73, "lattice_thermal_conductivity_at_300_K_by_Slack's_formula_in_W/(m_K)": null}, "structure": {"origin_choice": 2, "cell": {"a": 5.622}, "sites": [["Ge", "8a", 0.125, 0.125, 0.125]], "relaxed_in": "LDA", "starting_structure": "a measured one from the Crystallography Open Database"}, "notes_on_the_results": {"notes": ["Sound, from the elastic constants by the DFT code's LDA: in a polycrystal 5.08 km/s lengthwise and 3.07 in shear, from a bulk modulus of 71.8 GPa, a shear modulus of 51.3 GPa and a density of 5.43 g/cm³. Its acoustic impedance is 27.6 MRayl.", "The three waves' speeds in km/s are 4.73, 3.42 and 3.42 along a. Over all directions they range from 2.62 to 5.37.", "Debye temperature: 358 K, from a mean speed of 3.38 km/s, which is over the single crystal's directions and weights the slowest waves most.", "Cahill's model gives 0.73 W/(m K) at 300 K for the conductivity that its lattice would have as a glass, which is roughly the least that it could have.", "In LDA it is a metal, whose electrons carry and scatter heat, so Slack's estimate is left out."]}, "run_times": {"this_calculation": ["LDA relaxation in a fixed cell for the elastic constants, 2 runs (2 atoms, 21×21×21 k-mesh, 3 steps): 13 to 77 s each on 16 vCPUs (Intel Xeon)."]}}